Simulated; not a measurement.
{"formula": "TiGe2O6", "space_group": "C2/c", "property": "orbital make-up of the electronic states", "method": {"name": "r²SCAN, with Löwdin's projections of the states", "program": "our DFT code", "known_error": "In our tests on 61 crystals, our DFT code and VASP agreed within 0.05 eV on a centre and 1 point on a share nine times in ten, but another choice of orbitals often changes a share by 10 to 60% of itself, and typically moves a centre by 0.1 eV, or by 0.3 for an early metal's d and 0.7 for a metal's p."}, "notes": ["Our DFT code projects the states on free atoms' orbitals, made orthogonal by Löwdin's method, and our own script averages over energy, so counts and shares are approximate.", "A shell's centre is the mean energy of the middle 80% of its filled states, over all its element's atoms, and its marks are the means around their 10% and 90% points. Its count includes its share of the bonds, so a formally empty shell has one too.", "What a shell has below the lowest energy that is counted, as in the 2s bands of N, O and F, is left out, so its count can be short.", "Energies are from the valence-band top, and states are counted down to −12 eV, or −17 for Ge 4s. A shell may have gaps between its marks, so its centre is a mean and needn't be a level. Weight in a distant band can pull a mark far out, and the centre too.", "The shares of the highest filled and the lowest empty state are means over any states that are degenerate with them. Those within 0.3 eV can differ, since a flatter band nearby can outweigh that state.", "The rest of the states lies in shells that aren't named, such as most elements' outer s, or in no orbital, as between the atoms. Most metals' empty p shells aren't projected on, so their neighbours' counts and shares take in part of that weight.", "The remaining notes are on the crystal's structure and ground state.", "In a wide-gap oxide of Ti, V, Nb, Ta, Mo or W, the gap in r²SCAN is typically 0 to 15% below the measured edge of absorption, by our tests."], "caution": "The crystal's structure or ground state is in some doubt; see the notes after the results.", "structure": {"cell": {"a": 9.969, "b": 8.89, "c": 5.554, "beta": 109.84}, "sites": [["Ti", "4e", 0, 0.1019, 0.25], ["Ge", "8f", 0.2049, 0.4139, 0.2572], ["O", "8f", 0.1075, 0.0681, 0.6251], ["O", "8f", 0.1346, 0.5232, 0.4444], ["O", "8f", 0.1418, 0.23, 0.2448]], "relaxed_in": "r²SCAN", "starting_structure": "a calculated one from the Materials Project"}, "values": {"filled_shells": {"Ti 3d": {"electrons_per_atom": 1.9, "centre_eV": -2.89, "lower_mark_eV": -5.1, "upper_mark_eV": -1.0}, "Ge 4s": {"electrons_per_atom": 0.5, "centre_eV": -7.11, "lower_mark_eV": -8.2, "upper_mark_eV": -4.9}, "Ge 4p": {"electrons_per_atom": 0.9, "centre_eV": -3.91, "lower_mark_eV": -5.4, "upper_mark_eV": -1.7}, "O 2p": {"electrons_per_atom": 5.0, "centre_eV": -2.12, "lower_mark_eV": -5.3, "upper_mark_eV": -0.4}}, "shares_within_0.3_eV_of_the_valence_band_top_percent": {"O 2p": 97, "Ti 3d": 1, "the rest": 1}, "shares_within_0.3_eV_of_the_conduction_band_bottom_percent": {"Ti 3d": 81, "O 2p": 11, "Ge 4s": 3, "Ge 4p": 2, "the rest": 3}, "shares_of_the_highest_filled_state_percent": {"O 2p": 98, "Ti 3d": 1, "the rest": 1}, "shares_of_the_lowest_empty_state_percent": {"Ti 3d": 71, "Ge 4s": 13, "O 2p": 8, "Ge 4p": 2, "the rest": 7}}, "ground_state": {"method": "r²SCAN", "program": "our DFT code", "energy_above_hull_meV_per_atom": 51, "magnetic_order": "none"}, "notes_on_the_results": {"notes": ["The remaining notes are on the crystal's structure and ground state.", "The crystal's relaxation moved far from the starting structure."]}, "run_times": {"this_property": ["Our DFT code, r²SCAN single point with density of states (18 atoms, 80 k-points, 891-point k-mesh for the density of states): 28 s on 16 vCPUs (AMD EPYC)."]}}